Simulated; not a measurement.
{"formula": "SrNi2Sn", "space_group": "Pmma", "property": "electric field gradients and quadrupole couplings", "method": {"name": "r²SCAN", "program": "our DFT code", "known_error": "In our tests on 74 crystals, 83 quadrupole couplings of various elements lay typically 10% from the measured ones, and within 25% four times in five, though small ones can be far off."}, "notes": ["The gradients are for atoms at rest. Vzz is the tensor's principal value of largest size. A coupling is the size of eQVzz/h, for the isotope's tabulated quadrupole moment Q (Stone, IAEA, INDC(NDS)-0833, 2021). A site's number counts its element's sites in the structure's order.", "Spin–orbit coupling is left out, which can move the gradients at and beside Sn. In our tests it moved some heavy elements' by next to nothing, and Bi's in Bi₂Se₃ by over half."], "caution": "Some of these results are doubtful; see the notes after them.", "values": {"sites": {"Sr": {"Vzz_1e21_V_per_m2": -2.15, "asymmetry": 0.82, "isotope": "87Sr", "quadrupole_coupling_size_MHz": 15.9, "highest_NQR_line_MHz": 2.5}, "Ni1": {"Vzz_1e21_V_per_m2": -0.83, "asymmetry": 0.97, "isotope": "61Ni", "quadrupole_coupling_size_MHz": 3.23, "highest_NQR_line_MHz": 1.85}, "Ni2": {"Vzz_1e21_V_per_m2": 1.35, "asymmetry": 0.6, "Vzz_axis": "along c", "isotope": "61Ni", "quadrupole_coupling_size_MHz": 5.28, "highest_NQR_line_MHz": 2.8}, "Sn": {"Vzz_1e21_V_per_m2": -7.53, "asymmetry": 0.25}}}, "structure": {"cell": {"a": 5.401, "b": 4.033, "c": 7.449}, "sites": [["Sr", "2e", 0.25, 0, 0.3029], ["Ni", "2b", 0, 0.5, 0], ["Ni", "2e", 0.25, 0, 0.9152], ["Sn", "2f", 0.25, 0.5, 0.704]], "relaxed_in": "r²SCAN", "starting_structure": "a calculated one from the Alexandria database"}, "ground_state": {"method": "r²SCAN", "program": "our DFT code", "energy_above_hull_meV_per_atom": 119, "magnetic_order": "none"}, "notes_on_the_results": {"notes": ["At Ni1, a coarser mesh of k-points changes the gradient by 6%.", "By Löwdin's projections, Ni1's d orbitals hold 8.89 electrons, and dxy + dx²−y² − (dxz + dyz)/2 − dz² is +0.09, with z along the axis of Vzz; Ni2's d orbitals hold 8.91 electrons, and dxy + dx²−y² − (dxz + dyz)/2 − dz² is −0.09, with z along the axis of Vzz. These counts move charge from anions to cations, so they compare only between sites with like neighbours, and to about 0.03 electron. A positive imbalance makes Vzz more positive, but uneven p orbitals, which aren't counted, often outweigh it.", "The gradient at Ni1 and Ni2 is less sure than the known error says. In our repeats of gradients over 0.3 × 10²¹ V/m² that passed our other checks, our DFT code's and VASP's sizes differed by over a quarter at 17 of 48 sites of Ni and 12 of 44 of Ir, against 4% of all others.", "At Sr and Sn, a coarser mesh of k-points may change the gradient by up to a quarter, or by 0.04 × 10²¹ V/m² where it is small.", "Where the asymmetry is near 1, Vzz's sign and axis say little.", "The remaining notes are on the crystal's structure and ground state.", "Another structure of this formula, one built by analogy with a form of SrNi₂Ge, in space group P6_3/mmc, lies 43 meV per atom below the crystal."]}, "run_times": {"this_property": ["Our DFT code, r²SCAN single point with electric field gradients, 2 runs (8 atoms): 58 s (2,400 k-points) and 65 s (1,188 k-points) on 16 vCPUs (Intel Xeon).", "Our DFT code, r²SCAN single point (8 atoms, 540 k-points): 32 s on 4 vCPUs (Intel Xeon).", "Together these used 35 vCPU-minutes."]}}